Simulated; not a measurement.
{"formula": "Mg", "space_group": "P6_3/mmc", "property": "optical phonons", "units": {"highest phonon at Γ without LO–TO splitting": "cm⁻¹", "highest phonon at Γ with LO–TO splitting": "cm⁻¹"}, "notes": ["The starting structure is a measured one from the Crystallography Open Database, with 2 atoms in the primitive cell.", "A method without structure_from relaxed the crystal itself. Its time sums all of its runs on this crystal, with any search of magnetic orders. A method with structure_from starts from that ground state, whose runs its time leaves out, and so does one with relaxed_again_from, which then relaxes the crystal by its own method. Runs on elements and free atoms, which many crystals share, are mostly left out too. Machines differ, so like runs' times can differ severalfold. K-points are counted before symmetry."], "calculated": {"learned potentials": [{"method": "PET-MAD, harmonic, on a structure that the potential relaxed and DFT didn't", "program": "the learned potential PET-MAD", "relaxed_again_from": "r²SCAN", "calculation": "harmonic phonons in a learned potential", "qualified_as": {"highest phonon at Γ with LO–TO splitting": "the same as without the splitting, since it has no polar mode"}, "values": {"highest phonon at Γ without LO–TO splitting": 257, "highest phonon at Γ with LO–TO splitting": 257}, "vCPU_hours": 0.024, "longest_run": "phonopy, phonon spectrum and thermal properties from given force constants (2 atoms): 2 s on 4 vCPUs (Intel Xeon)"}, {"method": "PET-OMAD, harmonic, on a structure that the potential relaxed and DFT didn't", "program": "the learned potential PET-OMAD", "relaxed_again_from": "r²SCAN", "calculation": "harmonic phonons in a learned potential", "qualified_as": {"highest phonon at Γ with LO–TO splitting": "the same as without the splitting, since it has no polar mode"}, "values": {"highest phonon at Γ without LO–TO splitting": 251, "highest phonon at Γ with LO–TO splitting": 251}, "vCPU_hours": 0.017, "longest_run": "phonopy, phonon spectrum and thermal properties from given force constants (2 atoms): 1 s on 4 vCPUs (Intel Xeon)"}, {"method": "PET-OMat, harmonic, on a structure that the potential relaxed and DFT didn't", "program": "the learned potential PET-OMat", "relaxed_again_from": "r²SCAN", "calculation": "harmonic phonons in a learned potential", "qualified_as": {"highest phonon at Γ with LO–TO splitting": "the same as without the splitting, since it has no polar mode"}, "values": {"highest phonon at Γ without LO–TO splitting": 246, "highest phonon at Γ with LO–TO splitting": 246}, "vCPU_hours": 0.019, "longest_run": "phonopy, phonon spectrum and thermal properties from given force constants (2 atoms): 2 s on 4 vCPUs (Intel Xeon)"}], "the local density approximation": [{"method": "LDA", "program": "our DFT code", "structure_from": "LDA", "calculation": "lattice dynamics at Γ", "qualified_as": {"highest phonon at Γ with LO–TO splitting": "the same as without the splitting, since it has no polar mode"}, "values": {"highest phonon at Γ without LO–TO splitting": 258, "highest phonon at Γ with LO–TO splitting": 258}, "vCPU_hours": 0.12, "longest_run": "Our DFT code, LDA DFPT Γ-point phonons with their ground state (2 atoms, 5,733 k-points): 27 s on 16 vCPUs (AMD EPYC)"}], "GGAs": [{"method": "AM05", "program": "VASP 6.6.1", "structure_from": "AM05", "calculation": "lattice dynamics at Γ", "qualified_as": {"highest phonon at Γ with LO–TO splitting": "the same as without the splitting, since it has no polar mode"}, "values": {"highest phonon at Γ without LO–TO splitting": 256, "highest phonon at Γ with LO–TO splitting": 256}}, {"method": "BLYP", "program": "our DFT code", "structure_from": "BLYP", "calculation": "lattice dynamics at Γ", "qualified_as": {"highest phonon at Γ with LO–TO splitting": "the same as without the splitting, since it has no polar mode"}, "values": {"highest phonon at Γ without LO–TO splitting": 221, "highest phonon at Γ with LO–TO splitting": 221}, "vCPU_hours": 0.036, "longest_run": "Our DFT code, BLYP DFPT Γ-point phonons with their ground state (2 atoms, 5,200 k-points): 8 s on 16 vCPUs (AMD EPYC)"}, {"method": "PBE", "program": "our DFT code", "structure_from": "PBE", "calculation": "lattice dynamics at Γ", "qualified_as": {"highest phonon at Γ with LO–TO splitting": "the same as without the splitting, since it has no polar mode"}, "values": {"highest phonon at Γ without LO–TO splitting": 248, "highest phonon at Γ with LO–TO splitting": 248}, "vCPU_hours": 0.04, "longest_run": "Our DFT code, PBE DFPT Γ-point phonons with their ground state (2 atoms, 5,733 k-points): 9 s on 16 vCPUs (AMD EPYC)"}, {"method": "PBEsol", "program": "our DFT code", "structure_from": "PBEsol", "calculation": "lattice dynamics at Γ", "qualified_as": {"highest phonon at Γ with LO–TO splitting": "the same as without the splitting, since it has no polar mode"}, "values": {"highest phonon at Γ without LO–TO splitting": 253, "highest phonon at Γ with LO–TO splitting": 253}, "vCPU_hours": 0.031, "longest_run": "Our DFT code, PBEsol DFPT Γ-point phonons with their ground state (2 atoms, 5,733 k-points): 7 s on 16 vCPUs (AMD EPYC)"}, {"method": "PBEsol, harmonic, on the crystal relaxed again in that", "program": "our DFT code", "relaxed_again_from": "r²SCAN", "calculation": "harmonic phonons", "qualified_as": {"highest phonon at Γ with LO–TO splitting": "the same as without the splitting, since it has no polar mode"}, "values": {"highest phonon at Γ without LO–TO splitting": 252, "highest phonon at Γ with LO–TO splitting": 252}, "vCPU_hours": 0.62, "longest_run": "Our DFT code, PBEsol single point (8 atoms, 2,016 k-points): 22 s on 16 vCPUs (AMD EPYC)"}, {"method": "revPBE", "program": "our DFT code", "structure_from": "revPBE", "calculation": "lattice dynamics at Γ", "qualified_as": {"highest phonon at Γ with LO–TO splitting": "the same as without the splitting, since it has no polar mode"}, "values": {"highest phonon at Γ without LO–TO splitting": 244, "highest phonon at Γ with LO–TO splitting": 244}, "vCPU_hours": 0.036, "longest_run": "Our DFT code, revPBE DFPT Γ-point phonons with their ground state (2 atoms, 5,200 k-points): 8 s on 16 vCPUs (AMD EPYC)"}, {"method": "RPBE", "program": "our DFT code", "structure_from": "RPBE", "calculation": "lattice dynamics at Γ", "qualified_as": {"highest phonon at Γ with LO–TO splitting": "the same as without the splitting, since it has no polar mode"}, "values": {"highest phonon at Γ without LO–TO splitting": 243, "highest phonon at Γ with LO–TO splitting": 243}, "vCPU_hours": 0.036, "longest_run": "Our DFT code, RPBE DFPT Γ-point phonons with their ground state (2 atoms, 5,200 k-points): 8 s on 16 vCPUs (AMD EPYC)"}], "GGAs with dispersion forces": [{"method": "BEEF-vdW", "program": "VASP 6.6.1", "structure_from": "BEEF-vdW", "calculation": "lattice dynamics at Γ", "qualified_as": {"highest phonon at Γ with LO–TO splitting": "the same as without the splitting, since it has no polar mode"}, "values": {"highest phonon at Γ without LO–TO splitting": 234, "highest phonon at Γ with LO–TO splitting": 234}}, {"method": "optB86b-vdW", "program": "VASP 6.6.1", "structure_from": "optB86b-vdW", "calculation": "lattice dynamics at Γ", "qualified_as": {"highest phonon at Γ with LO–TO splitting": "the same as without the splitting, since it has no polar mode"}, "values": {"highest phonon at Γ without LO–TO splitting": 246, "highest phonon at Γ with LO–TO splitting": 246}}, {"method": "optB88-vdW", "program": "VASP 6.6.1", "structure_from": "optB88-vdW", "calculation": "lattice dynamics at Γ", "qualified_as": {"highest phonon at Γ with LO–TO splitting": "the same as without the splitting, since it has no polar mode"}, "values": {"highest phonon at Γ without LO–TO splitting": 237, "highest phonon at Γ with LO–TO splitting": 237}}, {"method": "PBE+D3", "program": "our DFT code", "structure_from": "PBE+D3", "calculation": "lattice dynamics at Γ", "qualified_as": {"highest phonon at Γ with LO–TO splitting": "the same as without the splitting, since it has no polar mode"}, "values": {"highest phonon at Γ without LO–TO splitting": 273, "highest phonon at Γ with LO–TO splitting": 273}, "vCPU_hours": 0.036, "longest_run": "Our DFT code, PBE+D3 DFPT Γ-point phonons with their ground state (2 atoms, 5,733 k-points): 8 s on 16 vCPUs (AMD EPYC)"}, {"method": "rev-vdW-DF2", "program": "VASP 6.6.1", "structure_from": "rev-vdW-DF2", "calculation": "lattice dynamics at Γ", "qualified_as": {"highest phonon at Γ with LO–TO splitting": "the same as without the splitting, since it has no polar mode"}, "values": {"highest phonon at Γ without LO–TO splitting": 243, "highest phonon at Γ with LO–TO splitting": 243}}, {"method": "revPBE+D3", "program": "our DFT code", "structure_from": "revPBE+D3", "calculation": "lattice dynamics at Γ", "qualified_as": {"highest phonon at Γ with LO–TO splitting": "the same as without the splitting, since it has no polar mode"}, "values": {"highest phonon at Γ without LO–TO splitting": 290, "highest phonon at Γ with LO–TO splitting": 290}, "vCPU_hours": 0.036, "longest_run": "Our DFT code, revPBE+D3 DFPT Γ-point phonons with their ground state (2 atoms, 5,733 k-points): 8 s on 16 vCPUs (AMD EPYC)"}, {"method": "rVV10", "program": "VASP 6.6.1", "structure_from": "rVV10", "calculation": "lattice dynamics at Γ", "qualified_as": {"highest phonon at Γ with LO–TO splitting": "the same as without the splitting, since it has no polar mode"}, "values": {"highest phonon at Γ without LO–TO splitting": 255, "highest phonon at Γ with LO–TO splitting": 255}}, {"method": "vdW-DF-cx", "program": "VASP 6.6.1", "structure_from": "vdW-DF-cx", "calculation": "lattice dynamics at Γ", "qualified_as": {"highest phonon at Γ with LO–TO splitting": "the same as without the splitting, since it has no polar mode"}, "values": {"highest phonon at Γ without LO–TO splitting": 245, "highest phonon at Γ with LO–TO splitting": 245}}, {"method": "vdW-DF2", "program": "VASP 6.6.1", "structure_from": "vdW-DF2", "calculation": "lattice dynamics at Γ", "qualified_as": {"highest phonon at Γ with LO–TO splitting": "the same as without the splitting, since it has no polar mode"}, "values": {"highest phonon at Γ without LO–TO splitting": 232, "highest phonon at Γ with LO–TO splitting": 232}}, {"method": "vdW-DF3-opt2", "program": "VASP 6.6.1", "structure_from": "vdW-DF3-opt2", "calculation": "lattice dynamics at Γ", "qualified_as": {"highest phonon at Γ with LO–TO splitting": "the same as without the splitting, since it has no polar mode"}, "values": {"highest phonon at Γ without LO–TO splitting": 244, "highest phonon at Γ with LO–TO splitting": 244}}], "meta-GGAs": [{"method": "LAK", "program": "VASP 6.6.1", "structure_from": "LAK", "calculation": "lattice dynamics at Γ", "qualified_as": {"highest phonon at Γ with LO–TO splitting": "the same as without the splitting, since it has no polar mode"}, "values": {"highest phonon at Γ without LO–TO splitting": 261, "highest phonon at Γ with LO–TO splitting": 261}}, {"method": "MS2", "program": "VASP 6.6.1", "structure_from": "MS2", "calculation": "lattice dynamics at Γ", "qualified_as": {"highest phonon at Γ with LO–TO splitting": "the same as without the splitting, since it has no polar mode"}, "values": {"highest phonon at Γ without LO–TO splitting": 238, "highest phonon at Γ with LO–TO splitting": 238}}, {"method": "OFR2", "program": "VASP 6.6.1", "structure_from": "OFR2", "calculation": "lattice dynamics at Γ", "qualified_as": {"highest phonon at Γ with LO–TO splitting": "the same as without the splitting, since it has no polar mode"}, "values": {"highest phonon at Γ without LO–TO splitting": 262, "highest phonon at Γ with LO–TO splitting": 262}}, {"method": "revTPSS", "program": "VASP 6.6.1", "structure_from": "revTPSS", "calculation": "lattice dynamics at Γ", "qualified_as": {"highest phonon at Γ with LO–TO splitting": "the same as without the splitting, since it has no polar mode"}, "values": {"highest phonon at Γ without LO–TO splitting": 252, "highest phonon at Γ with LO–TO splitting": 252}}, {"method": "r²SCAN", "program": "our DFT code", "structure_from": "r²SCAN", "calculation": "lattice dynamics at Γ", "qualified_as": {"highest phonon at Γ with LO–TO splitting": "the same as without the splitting, since it has no polar mode"}, "values": {"highest phonon at Γ without LO–TO splitting": 264, "highest phonon at Γ with LO–TO splitting": 264}, "vCPU_hours": 0.16, "longest_run": "Our DFT code, r²SCAN DFPT Γ-point phonons with their ground state (2 atoms, 5,733 k-points): 36 s on 16 vCPUs (AMD EPYC)"}, {"method": "r²SCAN+D3", "program": "our DFT code", "structure_from": "r²SCAN+D3", "calculation": "lattice dynamics at Γ", "qualified_as": {"highest phonon at Γ with LO–TO splitting": "the same as without the splitting, since it has no polar mode"}, "values": {"highest phonon at Γ without LO–TO splitting": 275, "highest phonon at Γ with LO–TO splitting": 275}, "vCPU_hours": 0.08, "longest_run": "Our DFT code, r²SCAN+D3 DFPT Γ-point phonons with their ground state (2 atoms, 5,733 k-points): 18 s on 16 vCPUs (AMD EPYC)"}, {"method": "r²SCAN+D4", "program": "our DFT code", "structure_from": "r²SCAN+D4", "calculation": "lattice dynamics at Γ", "qualified_as": {"highest phonon at Γ with LO–TO splitting": "the same as without the splitting, since it has no polar mode"}, "values": {"highest phonon at Γ without LO–TO splitting": 266, "highest phonon at Γ with LO–TO splitting": 266}, "vCPU_hours": 0.036, "longest_run": "Our DFT code, r²SCAN+D4 finite-difference Γ-point phonons with their ground state (2 atoms, 5,733 k-points): 8 s on 16 vCPUs (AMD EPYC)"}, {"method": "r²SCAN+rVV10", "program": "our DFT code", "structure_from": "r²SCAN+rVV10", "calculation": "lattice dynamics at Γ", "qualified_as": {"highest phonon at Γ with LO–TO splitting": "the same as without the splitting, since it has no polar mode"}, "values": {"highest phonon at Γ without LO–TO splitting": 266, "highest phonon at Γ with LO–TO splitting": 266}, "vCPU_hours": 0.08, "longest_run": "Our DFT code, r²SCAN+rVV10 finite-difference Γ-point phonons with their ground state (2 atoms, 5,733 k-points): 18 s on 16 vCPUs (AMD EPYC)"}, {"method": "r²SCAN, harmonic", "program": "our DFT code", "structure_from": "r²SCAN", "calculation": "harmonic phonons", "qualified_as": {"highest phonon at Γ with LO–TO splitting": "the same as without the splitting, since it has no polar mode"}, "values": {"highest phonon at Γ without LO–TO splitting": 264, "highest phonon at Γ with LO–TO splitting": 264}, "vCPU_hours": 1.2, "longest_run": "Our DFT code, r²SCAN single point (8 atoms, 1,512 k-points): 45 s on 16 vCPUs (Intel Xeon)"}, {"method": "r²SCAN-L", "program": "VASP 6.6.1", "structure_from": "r²SCAN-L", "calculation": "lattice dynamics at Γ", "qualified_as": {"highest phonon at Γ with LO–TO splitting": "the same as without the splitting, since it has no polar mode"}, "values": {"highest phonon at Γ without LO–TO splitting": 263, "highest phonon at Γ with LO–TO splitting": 263}}, {"method": "SCAN", "program": "VASP 6.6.1", "structure_from": "SCAN", "calculation": "lattice dynamics at Γ", "qualified_as": {"highest phonon at Γ with LO–TO splitting": "the same as without the splitting, since it has no polar mode"}, "values": {"highest phonon at Γ without LO–TO splitting": 241, "highest phonon at Γ with LO–TO splitting": 241}}], "hybrid functionals": [{"method": "B3LYP", "program": "our DFT code", "structure_from": "B3LYP", "calculation": "lattice dynamics at Γ", "qualified_as": {"highest phonon at Γ with LO–TO splitting": "the same as without the splitting, since it has no polar mode"}, "values": {"highest phonon at Γ without LO–TO splitting": 244, "highest phonon at Γ with LO–TO splitting": 244}, "vCPU_hours": 2.1, "longest_run": "Our DFT code, B3LYP finite-difference Γ-point phonons with their ground state (2 atoms, 5,200 k-points): 4.0 min on 32 vCPUs (Intel Xeon)"}, {"method": "HSE06", "program": "our DFT code", "structure_from": "HSE06", "calculation": "lattice dynamics at Γ", "qualified_as": {"highest phonon at Γ with LO–TO splitting": "the same as without the splitting, since it has no polar mode"}, "values": {"highest phonon at Γ without LO–TO splitting": 260, "highest phonon at Γ with LO–TO splitting": 260}, "vCPU_hours": 2.7, "longest_run": "Our DFT code, HSE06 finite-difference Γ-point phonons with their ground state (2 atoms, 5,200 k-points): 5.0 min on 32 vCPUs (Intel Xeon)"}, {"method": "HSE06+D3", "program": "our DFT code", "structure_from": "HSE06+D3", "calculation": "lattice dynamics at Γ", "qualified_as": {"highest phonon at Γ with LO–TO splitting": "the same as without the splitting, since it has no polar mode"}, "values": {"highest phonon at Γ without LO–TO splitting": 292, "highest phonon at Γ with LO–TO splitting": 292}, "vCPU_hours": 1.8, "longest_run": "Our DFT code, HSE06+D3 finite-difference Γ-point phonons with their ground state (2 atoms, 5,733 k-points): 3.4 min on 32 vCPUs (Intel Xeon)"}, {"method": "HSEsol", "program": "our DFT code", "structure_from": "HSEsol", "calculation": "lattice dynamics at Γ", "qualified_as": {"highest phonon at Γ with LO–TO splitting": "the same as without the splitting, since it has no polar mode"}, "values": {"highest phonon at Γ without LO–TO splitting": 264, "highest phonon at Γ with LO–TO splitting": 264}, "vCPU_hours": 1.0, "longest_run": "Our DFT code, HSEsol finite-difference Γ-point phonons with their ground state (2 atoms, 5,733 k-points): 1.9 min on 32 vCPUs (AMD EPYC)"}, {"method": "PBE0", "program": "our DFT code", "structure_from": "PBE0", "calculation": "lattice dynamics at Γ", "qualified_as": {"highest phonon at Γ with LO–TO splitting": "the same as without the splitting, since it has no polar mode"}, "values": {"highest phonon at Γ without LO–TO splitting": 260, "highest phonon at Γ with LO–TO splitting": 260}, "vCPU_hours": 3.4, "longest_run": "Our DFT code, PBE0 finite-difference Γ-point phonons with their ground state (2 atoms, 5,733 k-points): 6.3 min on 32 vCPUs (Intel Xeon)"}, {"method": "r²SCAN0", "program": "our DFT code", "structure_from": "r²SCAN0", "calculation": "lattice dynamics at Γ", "qualified_as": {"highest phonon at Γ with LO–TO splitting": "the same as without the splitting, since it has no polar mode"}, "values": {"highest phonon at Γ without LO–TO splitting": 267, "highest phonon at Γ with LO–TO splitting": 267}, "vCPU_hours": 2.4, "longest_run": "Our DFT code, r²SCAN0 finite-difference Γ-point phonons with their ground state (2 atoms, 5,733 k-points): 4.5 min on 32 vCPUs (Intel Xeon)"}, {"method": "r²SCANh", "program": "our DFT code", "structure_from": "r²SCANh", "calculation": "lattice dynamics at Γ", "qualified_as": {"highest phonon at Γ with LO–TO splitting": "the same as without the splitting, since it has no polar mode"}, "values": {"highest phonon at Γ without LO–TO splitting": 274, "highest phonon at Γ with LO–TO splitting": 274}, "vCPU_hours": 3.0, "longest_run": "Our DFT code, r²SCANh finite-difference Γ-point phonons with their ground state (2 atoms, 5,733 k-points): 5.7 min on 32 vCPUs (Intel Xeon)"}]}, "without_a_value": [{"methods": ["the dielectric response, on r²SCAN in our DFT code"], "why": "Our set-up doesn't run it: A permittivity needs an insulator, and this crystal has no gap, or almost none. That goes by its ground state in r²SCAN, and not by the real crystal."}, {"methods": ["the dielectric response, on HSE06 in our DFT code"], "why": "Our set-up doesn't run it: A permittivity needs an insulator, and this crystal has no gap, or almost none. That goes by its ground state in HSE06, and not by the real crystal."}, {"methods": ["the dielectric response, on HSE06+D3 in our DFT code"], "why": "Our set-up doesn't run it: A permittivity needs an insulator, and this crystal has no gap, or almost none. That goes by its ground state in HSE06+D3, and not by the real crystal."}, {"methods": ["the dielectric response, on HSEsol in our DFT code"], "why": "Our set-up doesn't run it: A permittivity needs an insulator, and this crystal has no gap, or almost none. That goes by its ground state in HSEsol, and not by the real crystal."}, {"methods": ["the dielectric response, on PBE0 in our DFT code"], "why": "Our set-up doesn't run it: A permittivity needs an insulator, and this crystal has no gap, or almost none. That goes by its ground state in PBE0, and not by the real crystal."}, {"methods": ["the dielectric response, on B3LYP in our DFT code"], "why": "Our set-up doesn't run it: A permittivity needs an insulator, and this crystal has no gap, or almost none. That goes by its ground state in B3LYP, and not by the real crystal."}, {"methods": ["the dielectric response, on r²SCANh in our DFT code"], "why": "Our set-up doesn't run it: A permittivity needs an insulator, and this crystal has no gap, or almost none. That goes by its ground state in r²SCANh, and not by the real crystal."}, {"methods": ["the dielectric response, on r²SCAN0 in our DFT code"], "why": "Our set-up doesn't run it: A permittivity needs an insulator, and this crystal has no gap, or almost none. That goes by its ground state in r²SCAN0, and not by the real crystal."}, {"methods": ["the dielectric response, on LDA in our DFT code"], "why": "Our set-up doesn't run it: A permittivity needs an insulator, and this crystal has no gap, or almost none. That goes by its ground state in LDA, and not by the real crystal."}, {"methods": ["the dielectric response, on PBEsol in our DFT code"], "why": "Our set-up doesn't run it: A permittivity needs an insulator, and this crystal has no gap, or almost none. That goes by its ground state in PBEsol, and not by the real crystal."}, {"methods": ["the dielectric response, on RPBE in our DFT code"], "why": "Our set-up doesn't run it: A permittivity needs an insulator, and this crystal has no gap, or almost none. That goes by its ground state in RPBE, and not by the real crystal."}, {"methods": ["the dielectric response, on revPBE in our DFT code"], "why": "Our set-up doesn't run it: A permittivity needs an insulator, and this crystal has no gap, or almost none. That goes by its ground state in revPBE, and not by the real crystal."}, {"methods": ["the dielectric response, on BLYP in our DFT code"], "why": "Our set-up doesn't run it: A permittivity needs an insulator, and this crystal has no gap, or almost none. That goes by its ground state in BLYP, and not by the real crystal."}, {"methods": ["the dielectric response, on revPBE+D3 in our DFT code"], "why": "Our set-up doesn't run it: A permittivity needs an insulator, and this crystal has no gap, or almost none. That goes by its ground state in revPBE+D3, and not by the real crystal."}, {"methods": ["the dielectric response, on r²SCAN+rVV10 in our DFT code"], "why": "Our set-up doesn't run it: A permittivity needs an insulator, and this crystal has no gap, or almost none. That goes by its ground state in r²SCAN+rVV10, and not by the real crystal."}, {"methods": ["the dielectric response, on r²SCAN+D3 in our DFT code"], "why": "Our set-up doesn't run it: A permittivity needs an insulator, and this crystal has no gap, or almost none. That goes by its ground state in r²SCAN+D3, and not by the real crystal."}, {"methods": ["the dielectric response, on r²SCAN+D4 in our DFT code"], "why": "Our set-up doesn't run it: A permittivity needs an insulator, and this crystal has no gap, or almost none. That goes by its ground state in r²SCAN+D4, and not by the real crystal."}, {"methods": ["the dielectric response, on PBE in our DFT code"], "why": "Our set-up doesn't run it: A permittivity needs an insulator, and this crystal has no gap, or almost none. That goes by its ground state in PBE, and not by the real crystal."}, {"methods": ["the dielectric response, on PBE+D3 in our DFT code"], "why": "Our set-up doesn't run it: A permittivity needs an insulator, and this crystal has no gap, or almost none. That goes by its ground state in PBE+D3, and not by the real crystal."}]}